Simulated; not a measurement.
{"film": "amorphous In–Ga–Zn oxide (In:Ga:Zn = 3:2:1)", "defect": "an oxygen vacancy", "method": "Plane-wave PAW DFT in VASP 6.6.1, with the potentials In_d, Ga_d_GW, Zn, O and H, at 450 eV, in a periodic amorphous cell of about 72 metal atoms, made self-consistent at the one k-point (¼, ¼, ¼). Each run begins with a rough one in PBEsol, which in a charged cell gives a BRMIX warning, as it starts from neutral atoms. Every run is a single point at a structure that r²SCAN relaxed in our DFT code, in a cell that a learned potential had quenched. A defect's structure is a minimum from a search about one site. It needn't be the lowest there, nor its charge the stable one. The cell has one defect for about 100 O, and a uniform background cancels any charge. Its O are matched to the perfect film's by the least movement, which also names any vacant site, and a distance from the defect is from the nearest of that site and its H. r²SCAN and LAK are meta-GGAs, and HSE06 is a screened hybrid. A shift is a core electron's binding energy, as XPS sees it, less its element's mean in the perfect cell. An initial-state shift has no hole, and is that of the depth of r²SCAN's 1s level, for the metals too. A shift with the hole comes from the cost in total energy of taking an electron from one atom's O 1s, In 3d, Ga 2p or Zn 2p shell and out of the cell, while the valence electrons relax, without spin, and the atoms and the other core electrons are held. That cost less the 1s level's depth is set against its mean over eight O, or two atoms of that metal, drawn at random from the perfect cell, and the difference is added to the initial-state shift. A defect's cell is aligned with the perfect one on the levels of the half of the atoms that lie furthest from the defect. The atoms described are any hydroxyl's O, the nearest metal to any H on metal and, where electrons are trapped, the nearby metal or pair of metals whose spheres gain most s electrons in r²SCAN. Beside an H, those must also match the metals that hold the electrons in our DFT code. If that leaves no O or no metal, the most changed one is added, which is that within 4 Å whose 1s level the defect moves most, up or down. In, Ga and Zn count as bonded to O within 2.65, 2.35 and 2.5 Å, and to H within 2.45, 2.2 and 2.25, and H to O within 1.3.", "film's_making": "The film is modelled by 8 cubic, periodic and stoichiometric cells of 174 atoms, with no surface and no hydrogen of their own. A learned potential cooled each from a melt, at 10 K/ps from 1,900 to 700 K, at no pressure. r²SCAN relaxed the cells to zero pressure, though a cube keeps a shear stress of about 1 GPa, and aged them: it put a vacancy (neutral, and +2) or a proton at each O, or a hydride beside each metal atom, relaxed, undid that and relaxed again, and kept any form that was over 0.04 eV lower with no O–O or metal–metal bond. A wider search can still find lower ones. A sputtered or ALD film isn't made so, and its structure may differ.", "known_errors": "An initial-state shift can have the wrong sign beside a defect: in our first 450 or so defects, r²SCAN's hole added 0.4 to 1.0 eV at a hydroxyl, and took 0.3 to 1.0 eV from a metal with trapped electrons, 0.2 ± 0.1 from a hydride's metal and 0.1 ± 0.2 from an O beside a vacancy. Beside a charged defect that was alone, with no free carriers, the shifts would be roughly 0.2 eV higher for each positive charge and lower for each negative one, which can be 100% of them, and that isn't added. The few drawn atoms leave the zero of the shifts with a hole unsure by about 0.04 eV, or 8% of a shift of 0.5 eV. In five defects' cells, a cutoff of 600 eV or four k-points moved r²SCAN's shifts by at most 0.01 eV, or 2% of their mean size. Between gases, such shifts were within about 5% of those of PySCF with all electrons, though each metal had only two or three gases. No larger cell was tried, and no second code has repeated a film.", "lab_check": "Against hydroxyls' measured O 1s shifts in eight crystalline hydroxides and oxyhydroxides, r²SCAN's were 14% (0.16 eV) off on average, mostly too small, which passes our bar of 25%. LAK's and HSE06's were 12% off. In amorphous InGaZnO₄, ZnGa₂O₄ and ZnAl₂O₄, seven separations of O 1s from a metal's line, less the same in that metal's own oxide, were 92% (0.23 eV) off in r²SCAN, which misses that bar, though the sources themselves scatter by 0.1 to 0.3 eV. The shifts of metal–metal bonds in GaSe and InSe had the right sign and were 33% too small, but are too few for a test. No shift at a vacancy or a hydride was checked.", "series": "XPS shifts: oxygen vacancies in amorphous In–Ga–Zn oxide (In:Ga:Zn = 3:2:1)", "cell": {"name": "cell 6, site 85", "atoms_with_no_defect": "In36 Ga24 Zn12 O102", "side_Å": 13.09, "film's_density_g/cm³": 6.15}, "charge": "+2", "metals_about_the_vacant_site_in_the_perfect_film": "In2Ga", "atoms_within_4_Å_of_the_defect_or_described_below,_by_their_numbers_in_this_cell,_xyz_in_Å": "the vacant site: 0.00 0.00 0.00; O 152: 1.19 0.10 -1.49; Ga 48: 1.04 0.81 1.93; O 154: 0.31 2.26 1.09; In 24: 0.61 2.05 -1.38; O 100: -1.42 -1.13 -1.80; In 4: -1.93 -1.71 0.25; O 160: 2.41 -0.13 1.13; O 123: -1.52 2.03 -1.16; Zn 68: 0.43 -1.41 -2.45; In 9: 2.87 -0.86 -0.82; O 82: 0.21 -0.26 3.11; O 158: -2.99 -0.19 1.18; O 88: -0.62 -3.22 0.67; O 157: 1.48 -2.73 -1.26; In 25: -2.32 0.72 -2.54; Zn 66: -1.33 3.24 1.43; O 139: 2.29 3.03 -0.55", "atoms": [{"line": "O 1s of atom 154", "is": "the most changed O within 4 Å", "neighbours_(and_how_many_O_each_metal_has)": "Ga at 1.83 Å (4 O), Zn at 1.94 Å (4 O), In at 2.35 Å (6 O), In at 2.50 Å (6 O)", "from_the_defect_Å": 2.53, "in_the_perfect_film": "Ga at 1.85 Å (4 O), Zn at 1.89 Å (4 O), In at 2.17 Å (6 O)", "moved_from_there_Å": 0.43, "initial-state_shift_in_r²SCAN_eV": 0.36, "of_which_the_change_from_the_perfect_film_eV": 0.56, "shift_with_the_hole_eV": {"r²SCAN": 0.36, "LAK": 0.37, "HSE06": 0.34}}, {"line": "Ga 2p of atom 48", "is": "the most changed metal within 4 Å", "neighbours": "O at 1.80, 1.83, 1.84 and 1.99 Å; nearest metal In at 2.89 Å", "from_the_defect_Å": 2.34, "in_the_perfect_film": "O at 1.81, 1.82, 1.85 and 1.86 Å; nearest metal In at 3.16 Å", "moved_from_there_Å": 0.53, "initial-state_shift_in_r²SCAN_eV": 0.09, "of_which_the_change_from_the_perfect_film_eV": 0.55, "shift_with_the_hole_eV": {"r²SCAN": 0.09, "LAK": 0.07, "HSE06": 0.1}}], "other_atoms_within_4_Å": {"columns": "the atom (and its neighbours), its distance from the defect in Å, its initial-state shift in r²SCAN, and the change in that from the perfect film, in eV", "rows": ["O 152 (In2Zn, was In2Zn2) 1.91 -0.67 -0.45", "In 24 (6 O, was 5 O) 2.54 0.19 -0.40", "O 100 (In2GaZn) 2.56 0.34 -0.04", "In 4 (5 O) 2.59 0.36 0.22", "O 160 (In2Ga) 2.67 -0.04 -0.03", "O 123 (In2Zn, was In3Zn) 2.79 0.33 -0.06", "Zn 68 (4 O) 2.87 -0.15 -0.21", "In 9 (6 O) 3.11 -0.33 -0.29", "O 82 (InGa2) 3.13 0.00 0.04", "O 158 (In2Ga, was In3Ga) 3.22 0.03 -0.27", "O 88 (In2Ga) 3.35 0.03 0.06", "O 157 (InGaZn2) 3.36 0.12 -0.22", "In 25 (5 O, was 6 O) 3.51 0.14 -0.15", "Zn 66 (4 O) 3.78 0.27 0.05", "O 139 (In2Ga) 3.84 0.07 -0.01"]}, "initial-state_shifts_in_r²SCAN_of_the_cell's_101_O": {"mean_change_from_the_perfect_film_of_the_10_within_4_Å_eV": -0.04, "greatest_eV": {"here": 0.75, "at_the_same_sites_in_the_perfect_film": 0.77}, "number_over_+0.8_eV": {"here": 0, "at_the_same_sites_in_the_perfect_film": 0}}, "rough_addition_to_the_shifts_beside_the_defect_if_it_were_alone,_with_no_background_or_free_carriers,_as_a_point_charge_in_the_film's_calculated_static_permittivity_eV": 0.36, "mean_seconds_for_one_hole_on_16_vCPUs,_with_the_last_two_starting_from_r²SCAN's_orbitals": {"the start in PBEsol": 272, "r²SCAN": 370, "LAK": 592, "HSE06": 2764}, "run_times": ["r²SCAN ground state, with core levels and field gradients, in VASP, 2 runs (173 to 174 atoms): 574 to 646 s each on 16 vCPUs (AMD EPYC, Intel Xeon).", "single points with a core hole in r²SCAN, then LAK, then HSE06, in VASP, 2 runs (173 atoms): 3,962 to 4,041 s each on 16 vCPUs (AMD EPYC, Intel Xeon).", "LAK ground state, with core levels and field gradients, in VASP (173 atoms): 1,247 s on 16 vCPUs (AMD EPYC).", "HSE06 ground state, with core levels and field gradients, in VASP (173 atoms): 4,532 s on 16 vCPUs (AMD EPYC)."]}